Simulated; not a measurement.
{"formula": "Ba4MnSn3O12", "space_group": "Im-3m", "property": "dielectric response", "method": {"name": "r²SCAN+U (U = 1.7 eV on Mn) finite displacements for the vibrations and the Born charges, by forces and Berry phases, and HSE06 perturbation theory for the electronic permittivity, at 0 K, in its magnetic order", "program": "dft", "known_error": "In our tests of this method on magnetic insulators in which HSE06 gave a value, most of them with a U, the electronic permittivity was typically 5% from the measured one (12 crystals, whose mean errors reached 10%), and the static one typically 7% (15, many measured at room temperature, whose mean errors reached 21%)."}, "notes": ["Perturbation theory here doesn't take r²SCAN with spin, so the electronic permittivity is HSE06's, on the same structure.", "The indices and the reflectance, at normal incidence, hold well below the gap and above the vibrations, and the polarisability is by Clausius and Mossotti's relation.", "Tensors have x along a and y in the plane of a and b, and a Born tensor is that of the atom at its site's listed position, with a row for each direction of the field. An element's sites are numbered in the structure's order.", "The listed frequencies are harmonic, at Γ and transverse, with each degenerate set given once. Stability away from Γ wasn't calculated.", "The values leave out spin–orbit coupling.", "The remaining notes are on the crystal's structure and ground state.", "In our tests on oxides, the gap in r²SCAN with a U missed measured ones by 0.5 eV on average, and was about as often too wide as too narrow.", "r²SCAN+U can choose the wrong magnetic order, or give one to a crystal that really has none."], "caution": "The crystal's structure or ground state is in some doubt; see the notes after the results.", "values": {"static_permittivity": 23.2, "electronic_permittivity": 4.8, "ionic_permittivity": 18.4, "refractive_index": 2.19, "principal_refractive_indices": [2.192, 2.192, 2.192], "birefringence": 0.0, "reflectance_below_the_gap": 0.139, "electronic_polarisability_Å3_per_formula_unit": 36.2, "static_permittivity_tensor": [[23.2, 0, 0], [0, 23.2, 0], [0, 0, 23.2]], "electronic_permittivity_tensor": [[4.8, 0, 0], [0, 4.8, 0], [0, 0, 4.8]], "born_charges_e": [{"site": "Ba", "mean": 2.75, "tensor": [[2.75, 0.24, 0.24], [0.24, 2.75, 0.24], [0.24, 0.24, 2.75]]}, {"site": "Mn", "mean": 4.62}, {"site": "Sn", "mean": 4.93, "tensor": [[5.89, 0, 0], [0, 4.46, 0], [0, 0, 4.46]]}, {"site": "O1", "mean": -2.49, "tensor": [[-3.3, 0, 0], [0, -2.08, 0], [0, 0, -2.08]]}, {"site": "O2", "mean": -2.59, "tensor": [[-4.44, 0, 0], [0, -1.66, 0], [0, 0, -1.66]]}], "infrared_active_frequencies_cm-1": [98, 147, 168, 230, 238, 369, 468, 664], "permittivity_that_each_adds": [0.8, 2.43, 0.62, 2.98, 9.95, 0.34, 0.8, 0.51], "other_optical_frequencies_cm-1": [85, 108, 119, 154, 245, 256, 275, 304, 321, 409, 446, 515, 641, 746], "highest_polar_longitudinal_frequency_cm-1": 729}, "structure": {"cell": {"a": 8.154}, "sites": [["Ba", "8c", 0.25, 0.25, 0.25], ["Mn", "2a", 0, 0, 0], ["Sn", "6b", 0, 0.5, 0.5], ["O", "12d", 0.25, 0, 0.5], ["O", "12e", 0.2413, 0, 0]], "relaxed_in": "r²SCAN+U (U = 1.7 eV on Mn)", "starting_structure": "a calculated one from the Alexandria database"}, "ground_state": {"method": "r²SCAN+U", "program": "dft", "energy_above_hull_meV_per_atom": 41, "magnetic_order": "ferromagnetic", "kind_of_order_is_decided_in_this_method": false}, "notes_on_the_results": {"notes": ["Of the 18.4 that the ions add to the mean permittivity, 9.95 comes from the vibration at 238 cm⁻¹ (kinetic energy 65% O and 32% Sn), 2.98 from that at 230 cm⁻¹ (69% O and 21% Mn) and 2.43 from that at 147 cm⁻¹ (52% Ba, 31% Sn and 12% O). The lowest vibration that adds 0.1 or more is at 98 cm⁻¹ (85% Ba and 13% Sn), and adds 0.80. The polar vibrations' mean frequency, weighted by what each adds and taken over inverse squares, is 201 cm⁻¹.", "The lowest optical vibration's kinetic energy is 100% Ba, and the highest one's 100% O.", "The structure's symmetry forbids piezoelectricity.", "For comparison, the crystal was relaxed again and calculated wholly in PBEsol, with a U of 3.9 eV on Mn. Its volume there is 0.8% smaller. Its gap on the k-mesh is then 1.14 eV. That gives a mean electronic permittivity of 5.98 and a static one of 25.9, with the lowest vibration at 78 cm⁻¹. That relaxation, and any run in PBEsol with phonons or Berry phases, count in this record's times, but not in its values.", "The remaining notes are on the crystal's structure and ground state.", "The magnetic order is undecided, since the lowest states are too close to rank with confidence. The spins lie 7.1 Å or more apart and hardly couple, so they would be paramagnetic at all but the lowest temperatures.", "The gap depends on the order: in r²SCAN+U and on the same k-points, another state, with opposed spins and no net moment, has a gap that is 0.14 eV wider."]}, "run_times": {"this_property": ["r²SCAN+U finite-difference Γ-point phonons with their ground state (20 atoms, 4×4×4 k-mesh, spin-polarised): 1.8 min on 16 vCPUs (AMD EPYC).", "r²SCAN+U single point with Berry-phase polarisation, 7 runs (20 atoms, 4×4×4 k-mesh, spin-polarised): 16 to 30 s each on 4 vCPUs (AMD EPYC), summing to 2.9 min.", "r²SCAN+U single point with Berry-phase polarisation, 3 runs (20 atoms, 4×4×4 k-mesh, spin-polarised): 16 to 20 s each on 16 vCPUs (AMD EPYC), summing to 53 s.", "HSE06 single point (20 atoms, 3×3×3 k-mesh, spin-polarised): 24 s on 16 vCPUs (AMD EPYC).", "HSE06 DFPT permittivity and Born charges with their ground state (20 atoms, 3×3×3 k-mesh, further k-points of its own for the field's response, spin-polarised): 2.4 min on 32 vCPUs (AMD EPYC).", "PBEsol+U single point, 2 runs (20 atoms, spin-polarised): 13 s (32 k-points) and 24 s (6×6×6 k-mesh) on 4 vCPUs (AMD EPYC).", "PBEsol+U relaxation (20 atoms, 32 k-points, spin-polarised, 5 steps): 25 s on 4 vCPUs (AMD EPYC).", "PBEsol+U single point with band energies (20 atoms, 6×6×6 k-mesh, bands at 20 k-points, spin-polarised): 10 s on 16 vCPUs (AMD EPYC).", "PBEsol+U single point with band energies (20 atoms, 6×6×6 k-mesh, bands at 16 k-points, spin-polarised): 29 s on 4 vCPUs (AMD EPYC).", "PBEsol+U DFPT Γ-point phonons, permittivity and Born charges with their ground state (20 atoms, 5×5×5 k-mesh, further k-points of its own for the field's response, spin-polarised): 2.0 min on 16 vCPUs (AMD EPYC).", "Together these used 3.0 vCPU-hours."]}}